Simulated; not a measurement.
{"formula": "La4IrPd", "space_group": "C2/c", "property": "plasma frequency and Fermi velocity", "method": {"name": "r²SCAN", "program": "The DFT code and BoltzTraP2 26.3.1", "known_error": "In our tests on 28 metals, its plasma frequencies missed the measured ones by 13% in the median and were mostly too high, most of all in the magnets Fe and FeSn, at 1.7 and 2.6 times the measured."}, "notes": ["BoltzTraP2 interpolated the bands from 3274 irreducible k-points. The sums over the Fermi surface are at 300 K, without spin–orbit coupling. The plasma frequency is Drude's, unscreened. All electrons are taken to have one mean free path λ, which isn't calculated. Correlations that make electrons heavier are left out."], "structure": {"cell": {"a": 8.646, "b": 15.227, "c": 7.249, "beta": 126.28}, "sites": [["La", "8f", 0.2276, 0.2129, 0.2307], ["La", "8f", 0.2425, 0.0391, 0.7455], ["Ir", "4e", 0, 0.0911, 0.25], ["Pd", "4e", 0, 0.5992, 0.25]], "relaxed_in": "r²SCAN", "starting_structure": "a calculated one from the Alexandria database"}, "values": {"plasma_frequency_eV": 2.7, "rms_fermi_velocity_1e5_m_per_s": 2.97, "resistivity_times_mean_free_path_1e-16_ohm_m2": 21.2, "lowest_plasma_frequency_eV": 2.43, "highest_plasma_frequency_eV": 2.95, "resistivity_times_mean_free_path_along_best_axis_1e-16_ohm_m2": 17.7, "resistivity_times_mean_free_path_along_worst_axis_1e-16_ohm_m2": 27.8}, "ground_state": {"method": "r²SCAN", "program": "dft", "energy_above_hull_meV_per_atom": 58, "magnetic_order": "none"}, "notes_on_the_results": {"notes": ["The plasma frequency is 2.95 eV at 3° from the normal to the ab plane, 2.71 at 3° from a and 2.43 along b, with a root mean square of 2.70. On their own k-mesh, these sums have 1.02 states per eV and atom at the Fermi level.", "The resistivity times λ is 17.7 × 10⁻¹⁶ Ω m² normal to the ab plane, 20.5 along a and 27.8 along b, with a harmonic mean of 21.2."]}, "run_times": {"this_property": ["r²SCAN single point with band energies, 12 runs (12 atoms, 128 k-points): from 33 s (bands at 64 k-points) to 2.7 min (bands at 1,091 k-points) on 16 vCPUs (Intel Xeon), summing to 15 min.", "BoltzTraP2, band interpolation and Boltzmann transport, 4 runs (12 atoms, 10 bands): from 3 s (64 irreducible k-points) to 8 s (1,264 irreducible k-points) on 4 vCPUs (Intel Xeon), summing to 17 s.", "BoltzTraP2, band interpolation and Boltzmann transport (12 atoms, 10 bands, 3,274 irreducible k-points): 26 s on 32 vCPUs (Intel Xeon).", "Together these used 4.4 vCPU-hours."]}}